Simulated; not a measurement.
{"material": "amorphous ZrO₂", "defect": "Pb in place of Zr", "method": "These results are calculated by density functional theory, in the hybrid HSE06 unless a key names another functional. The film is modelled by 6 periodic cells, with no surface, which were chosen from 12 for a low energy and a wide gap. First the learned potential PET-MAD-S 1.6 quenched them from the melt at about 70 K/ps, with springs to keep hot anions from pairing. r²SCAN then aged each by keeping whichever of over 100 local disturbances lowered it, and r²SCAN+rVV10 relaxed it to zero stress. Plain r²SCAN then relaxed its atoms once more. Each site is a random Zr atom of a cell. The film only relaxes about the defect, and isn't melted or annealed with it, so an impurity that was there during growth may be bonded otherwise. Our plane-wave PAW DFT code relaxed each charge at fixed volume and spin, first in r²SCAN (500 eV) from distorted starts and from the neighbouring charges' structures, and then in HSE06 (450 eV) from the best of those, at Γ. Spin–orbit coupling and zero-point motion are left out. Charged cells have Kumagai and Oba's correction, and vertical levels that of Gake et al., both in our own code, with the film's dielectric constants from perturbation theory in r²SCAN, at Γ in one to three of its cells.", "known_error": "In our tests, mostly on vacancies, H and main-group guests in oxides and nitrides, a site's thermodynamic level in HSE06 moved by 0.05 eV in VASP at the same structures (root mean square), by 0.2 in a cell four times as large, and by 0.2 with 60% more starts, which moved a mean of six sites by 0.1. Most hardly moved, and a few by 1 eV or more. Those starts moved HSE06's vertical levels by 0.4 eV, and formation energies in both HSE06 and r²SCAN by 0.2, apart from two sites in Si₃N₄. Where we compared them, HSE06's gaps of such cells lay from about 1.5 eV under measured ones (SiO₂ and AlN) to about 1 over (Nb₂O₅), so whether a level near an edge is in a real film's gap isn't settled.", "check_against_measurements": "In HSE06, eleven vertical levels in amorphous oxides were 0.9 eV from measured absorption, photoemission and detrapping energies (root mean square), which misses our bar of 0.6, though an absorption also has the attraction that these leave out. The error in a change was 1.2 eV, against 2.1 for predicting none. HSE06's thermodynamic levels in two silicate glasses failed against redox potentials in melts: under 80% of pairs were in order, and changes were worse than predicting none. A melt compensates each charge and these cells don't, and the errors follow the defect's charge, by about 1 eV for each unit.", "definitions": "A level is the Fermi level at which two relaxed charges are equal in energy, whatever barrier lies between them. A vertical level keeps the atoms of its first charge, and has no attraction between electron and hole. Each method's edges are its own highest filled and lowest empty levels of the same cell with nothing added. They can be tail states, and they and the film's own traps can lie on the miscoordinated atoms that a fast quench leaves. U is the level at which a charge gains an electron less that at which it loses one. It is given only at sites where every carrier is on or beside the defect, and the spin on the Pb changes in both steps with no bond between anions made or broken, so its mean needn't be the difference of the mean levels. A carrier counts as spread if under about half of it lies in a sphere of 15 atoms' volume. So small a cell can't hold a shallow, hydrogen-like state. A state with no unpaired electron is spin-restricted. Each method has its own state of each charge, which is the lowest that it found, except that one with a spread carrier has to be 0.7 eV lower to count, and one with a carrier trapped elsewhere 0.5 eV. Charges that weren't tried can be lower, as the film itself can trap further carriers. A bond is any contact within 0.45 Å of the covalent radii's sum that no third atom bridges at over 80°. Formation energies have the Fermi level at the method's own valence edge, and exchange atoms with fcc Pb and ω-Zr. They leave out what the glass itself gained, where undoing the defect shows a gain. If the Pb held all the change, its formal valence would be the charge plus 4. An atom's spin or share is that in its Voronoi cell.", "charges_tried": ["+1", "0", "−1", "−2"], "site": "1 of 6", "place_angstrom": [1.14, 4.1, 4.72], "bonds_of_the_Zr_that_was_there_in_r2scan": "O at 2.02, O at 2.09, O at 2.13, O at 2.17, O at 2.25, O at 2.31, O at 2.37 Å", "the_host_cells_atoms_by_number_of_bonds_in_r2scan": {"O": {"2": 1, "3": 48, "4": 23}, "Zr": {"5": 1, "6": 12, "7": 23}}, "structure_before_relaxing_made_from_the_r2scan_host": {"lattice_angstrom": [[10.781, -0.243, 0.271], [-0.239, 11.402, 0.036], [0.272, 0.034, 10.858]], "positions_angstrom": {"O1": [11.08, 0.84, 10.55], "O2": [0.97, 1.37, 7.25], "O3": [10.12, 6.13, 8.56], "O4": [5.57, 4.63, 1.1], "O5": [1.54, 9.35, 1.35], "O6": [9.0, 8.12, 9.72], "O7": [5.75, 11.24, 7.45], "O8": [2.54, 5.81, 5.42], "O9": [9.94, 6.13, 0.72], "O10": [10.01, 3.56, 1.99], "O11": [0.52, 10.02, 9.43], "O12": [8.1, 4.27, 5.64], "O13": [11.04, 8.69, 3.85], "O14": [5.45, 4.95, 3.89], "O15": [10.36, 9.97, 7.36], "O16": [4.99, 7.62, 0.93], "O17": [-0.52, 7.84, 6.15], "O18": [5.62, 1.86, 1.36], "O19": [8.41, 4.07, 10.84], "O20": [6.07, 11.73, 3.92], "O21": [2.15, 5.17, 8.2], "O22": [10.06, 2.67, 4.63], "O23": [7.68, 6.67, 6.72], "O24": [0.89, 3.88, 10.21], "O25": [4.41, 1.62, 6.08], "O26": [2.54, 5.73, 0.32], "O27": [3.29, 10.88, 4.7], "O28": [9.12, -0.2, 4.6], "O29": [1.23, 0.35, 2.14], "O30": [2.76, -0.11, 10.47], "O31": [3.28, 3.02, 0.6], "O32": [5.83, 7.79, 3.59], "O33": [5.27, 1.02, 9.83], "O34": [-0.43, 5.56, 4.37], "O35": [0.93, 6.89, 2.11], "O36": [8.14, 5.87, 2.97], "O37": [4.39, 6.22, 8.71], "O38": [1.71, 8.08, 8.19], "O39": [9.53, 9.22, 1.45], "O40": [6.79, 6.54, 9.44], "O41": [3.18, 8.34, 5.77], "O42": [7.19, 1.91, 5.92], "O43": [7.02, 2.24, 8.62], "O44": [8.09, 4.61, 8.17], "O45": [1.83, 4.36, 2.76], "O46": [7.95, 9.43, 6.35], "O47": [5.34, 3.95, 9.29], "O48": [3.11, 2.7, 8.68], "O49": [8.62, 0.52, 7.54], "O50": [9.14, 12.41, 2.06], "O51": [3.34, 8.42, 10.37], "O52": [5.46, 3.86, 6.73], "O53": [7.6, 7.27, 0.99], "O54": [1.35, 13.51, 4.16], "O55": [4.26, 8.84, 8.1], "O56": [7.71, 1.47, 0.09], "O57": [8.6, 8.17, 4.15], "O58": [2.2, 3.26, 6.22], "O59": [4.01, -0.4, 2.04], "O60": [6.9, -1.09, 1.78], "O61": [2.76, 11.06, 7.49], "O62": [4.19, 2.66, 3.62], "O63": [8.66, 10.75, 9.94], "O64": [9.89, 2.33, 8.91], "O65": [3.8, 6.16, 2.57], "O66": [6.35, 9.64, 9.93], "O67": [5.17, 6.74, 6.21], "O68": [7.3, 2.79, 3.3], "O69": [0.91, -0.24, 4.74], "O70": [3.38, 8.62, 3.16], "O71": [10.54, 3.9, 6.92], "O72": [5.75, 9.67, 5.21], "Zr73": [6.19, 6.28, 2.16], "Zr74": [4.95, 2.17, 7.93], "Zr75": [7.76, 9.18, 0.33], "Zr76": [7.16, 0.15, 9.12], "Zr77": [3.02, 6.83, 7.28], "Zr78": [8.75, 6.02, 10.06], "Zr79": [9.77, 7.43, 2.54], "Zr80": [0.27, 10.77, 0.55], "Zr81": [10.62, 0.96, 3.77], "Zr82": [2.57, 9.82, 9.11], "Zr83": [2.13, -1.22, 3.24], "Zr84": [5.73, 3.05, 4.8], "Zr85": [5.13, 9.99, 3.16], "Zr86": [10.4, 0.12, 8.64], "Zr87": [6.22, 5.5, 7.68], "Zr88": [3.86, 4.08, 2.33], "Zr89": [1.07, 3.33, 8.03], "Zr90": [9.64, 2.4, 0.26], "Zr91": [5.27, 7.92, 9.79], "Zr92": [7.38, -0.11, 5.74], "Zr93": [3.96, 6.89, 4.46], "Zr94": [7.01, 7.96, 5.35], "Zr95": [8.51, 2.8, 7.26], "Zr96": [2.76, 7.63, 1.37], "Zr97": [10.51, 8.19, 8.39], "Zr98": [3.4, 4.5, 9.7], "Zr99": [0.68, 5.1, 1.08], "Zr100": [4.07, 1.07, 11.47], "Zr101": [4.12, 10.05, 6.43], "Zr102": [8.82, 4.11, 3.72], "Zr103": [6.63, 3.13, 10.69], "Zr104": [2.4, 1.22, 5.74], "Zr105": [7.3, 1.0, 2.21], "Zr106": [9.49, 5.68, 6.56], "Zr107": [9.9, 9.42, 5.4], "Pb108": [1.14, 4.1, 4.72]}}, "gap_in_hse06_ev": 5.28, "gap_in_r2scan_ev": 4.11, "levels": [{"charges": "+1/0", "above_valence_edge_in_hse06_ev": 1.02, "below_conduction_edge_in_hse06_ev": 4.26, "above_valence_edge_in_r2scan_ev": 0.24, "notes_on_hse06": ["Here the spin changes on the atoms beside the Pb, and hardly on the Pb itself."]}, {"charges": "0/−1", "above_valence_edge_in_hse06_ev": 2.93, "below_conduction_edge_in_hse06_ev": 2.35, "above_valence_edge_in_r2scan_ev": 2.11}, {"charges": "−1/−2", "above_valence_edge_in_hse06_ev": 2.27, "below_conduction_edge_in_hse06_ev": 3.01, "above_valence_edge_in_r2scan_ev": 1.63}, {"charges": "0/−2", "above_valence_edge_in_hse06_ev": 2.6, "below_conduction_edge_in_hse06_ev": 2.68, "above_valence_edge_in_r2scan_ev": 1.87}], "vertical_levels": [{"from_charge": "+1", "to_charge": "0", "above_valence_edge_in_hse06_ev": 2.57, "below_conduction_edge_in_hse06_ev": 2.71}, {"from_charge": "0", "to_charge": "+1", "above_valence_edge_in_hse06_ev": -0.14, "below_conduction_edge_in_hse06_ev": 5.42, "notes_on_hse06": ["Here it lies within the valence band."]}, {"from_charge": "0", "to_charge": "−1", "above_valence_edge_in_hse06_ev": 4.22, "below_conduction_edge_in_hse06_ev": 1.06}, {"from_charge": "−1", "to_charge": "0", "above_valence_edge_in_hse06_ev": 1.6, "below_conduction_edge_in_hse06_ev": 3.68}, {"from_charge": "−1", "to_charge": "−2", "above_valence_edge_in_hse06_ev": 3.5, "below_conduction_edge_in_hse06_ev": 1.78}, {"from_charge": "−2", "to_charge": "−1", "above_valence_edge_in_hse06_ev": 1.3, "below_conduction_edge_in_hse06_ev": 3.98}], "u_by_charge_in_hse06_ev": {"−1": -0.66}, "states_in_hse06": [{"charge": "+1", "unpaired_electrons": 1, "carriers": "on or beside the defect", "lowest_of_the_charges_tried_at_fermi_levels": "below 1.02 eV", "formation_energy_in_r2scan_ev": 8.31, "correction_included_in_hse06_ev": 0.09, "bonds_of_the_added_Pb": "O at 2.04, O at 2.09, O at 2.09, O at 2.17, O at 2.31 Å", "atoms_with_most_spin": [{"atom": "O54", "spin": 0.82, "from_the_added_atom_angstrom": 2.7, "bonds": "Zr at 2.11, Zr at 2.21 Å"}, {"atom": "O58", "spin": 0.13, "from_the_added_atom_angstrom": 2.0, "bonds": "Pb at 2.04, Zr at 2.13, Zr at 2.27 Å"}], "other_minima": [{"uncorrected_energy_over_this_in_hse06_ev": 0.69, "unpaired_electrons": 1}], "unpaired_electrons_tried_in_either_method": [1], "starts": {"HSE06": 5, "r²SCAN": 16}, "largest_force_ev_per_angstrom": 0.014, "relaxed_positions_of_atoms_that_moved_over_0.15_angstrom": {"O7": [5.85, 11.1, 7.46], "O9": [10.02, 6.23, 0.62], "O14": [5.98, 5.43, 4.11], "O22": [10.33, 2.71, 4.48], "O25": [4.26, 1.22, 6.36], "O26": [2.63, 5.62, 0.37], "O32": [5.87, 7.95, 3.5], "O36": [8.41, 5.87, 2.86], "O45": [1.81, 4.27, 2.61], "O54": [1.65, 13.24, 3.99], "O58": [2.09, 3.11, 6.0], "O61": [2.5, 10.78, 7.4], "O62": [4.43, 3.16, 3.75], "O65": [3.87, 6.06, 2.68], "O68": [7.42, 2.88, 3.25], "O71": [10.4, 3.86, 6.99], "Zr84": [6.07, 3.49, 4.78], "Zr88": [3.81, 4.05, 2.15], "Zr93": [4.09, 6.99, 4.47], "Zr99": [0.67, 5.14, 0.93], "Zr102": [8.99, 4.12, 3.63], "Zr104": [2.34, 1.0, 5.84], "Pb108": [1.3, 4.4, 4.63]}}, {"charge": "0", "unpaired_electrons": 0, "lowest_of_the_charges_tried_at_fermi_levels": "above 1.02 eV and below 2.60 eV", "formation_energy_in_r2scan_ev": 8.55, "bonds_of_the_added_Pb": "O at 2.03, O at 2.10, O at 2.14, O at 2.28, O at 2.33, O at 2.38 Å", "unpaired_electrons_tried_in_either_method": [0], "starts": {"HSE06": 2, "r²SCAN": 10}, "largest_force_ev_per_angstrom": 0.023, "relaxed_positions_of_atoms_that_moved_over_0.15_angstrom": {"O8": [2.68, 5.87, 5.42], "O14": [5.94, 5.4, 4.1], "O25": [4.25, 1.28, 6.34], "O32": [5.86, 7.94, 3.51], "O36": [8.41, 5.88, 2.89], "O45": [1.81, 4.3, 2.62], "O54": [1.47, 13.39, 4.13], "O61": [2.51, 10.81, 7.41], "O62": [4.38, 3.14, 3.77], "O65": [3.88, 6.07, 2.67], "O71": [10.39, 3.84, 7.03], "Zr84": [6.04, 3.47, 4.79], "Zr88": [3.81, 4.06, 2.17], "Zr102": [8.97, 4.1, 3.66], "Pb108": [1.31, 4.16, 4.65]}}, {"charge": "−1", "unpaired_electrons": 1, "carriers": "on or beside the defect", "formation_energy_in_r2scan_ev": 10.66, "correction_included_in_hse06_ev": 0.05, "bonds_of_the_added_Pb": "O at 2.17, O at 2.24, O at 2.33, O at 2.42, O at 2.44, O at 2.50 Å", "atoms_with_most_spin": [{"atom": "Pb108", "spin": 0.29}, {"atom": "O58", "spin": 0.17, "from_the_added_atom_angstrom": 2.2, "bonds": "Zr at 2.08, Zr at 2.09, Pb at 2.17 Å"}, {"atom": "O45", "spin": 0.16, "from_the_added_atom_angstrom": 2.2, "bonds": "Zr at 2.04, Zr at 2.10, Pb at 2.24 Å"}, {"atom": "O34", "spin": 0.14, "from_the_added_atom_angstrom": 2.4, "bonds": "Zr at 2.13, Zr at 2.13, Pb at 2.44, Zr at 2.67 Å"}], "unpaired_electrons_tried_in_either_method": [1], "starts": {"HSE06": 2, "r²SCAN": 12}, "largest_force_ev_per_angstrom": 0.022, "relaxed_positions_of_atoms_that_moved_over_0.15_angstrom": {"O8": [2.72, 5.9, 5.51], "O34": [-0.62, 5.75, 4.28], "O45": [1.87, 4.2, 2.45], "O53": [7.48, 7.28, 0.89], "O71": [10.4, 3.88, 7.0], "Zr79": [9.84, 7.36, 2.65], "Pb108": [1.25, 4.22, 4.6]}}, {"charge": "−2", "unpaired_electrons": 0, "carriers": "on or beside the defect", "lowest_of_the_charges_tried_at_fermi_levels": "above 2.60 eV", "formation_energy_in_r2scan_ev": 12.28, "correction_included_in_hse06_ev": 0.22, "bonds_of_the_added_Pb": "O at 2.28, O at 2.37, O at 2.40, O at 2.46 Å", "unpaired_electrons_tried_in_either_method": [0, 2], "starts": {"HSE06": 1, "r²SCAN": 19}, "largest_force_ev_per_angstrom": 0.034, "relaxed_positions_of_atoms_that_moved_over_0.15_angstrom": {"O8": [2.81, 5.91, 5.59], "O13": [11.1, 8.59, 3.94], "O22": [9.86, 2.59, 4.57], "O26": [2.52, 5.79, 0.18], "O29": [1.12, 0.23, 2.18], "O31": [3.45, 3.01, 0.44], "O34": [-0.79, 5.95, 4.15], "O35": [1.01, 6.75, 2.16], "O36": [8.03, 5.83, 2.82], "O45": [1.9, 4.09, 2.25], "O53": [7.42, 7.29, 0.85], "O54": [1.34, 13.35, 4.16], "Zr79": [9.87, 7.2, 2.81], "Pb108": [1.28, 4.26, 4.57]}}]}